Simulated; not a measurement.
{"formula": "Ba2SrAs2", "space_group": "P-3m1", "property": "relaxed structure and formation energy", "method": {"name": "r²SCAN+rVV10", "program": "dft"}, "notes": ["A learned potential took the relaxation's first steps, and DFT finished it. No distortion of lower symmetry was looked for, except any that an order of spins or orbitals brings, so the crystal may be unstable against one.", "The hull is built from a list of measured and predicted phases of these elements, in the same method. Most of those were relaxed by a learned potential and then loosely by DFT, which in a few left the potential's cell as it was.", "The formation energy is relative to bcc Ba, fcc Sr (ferromagnetic in r²SCAN+rVV10, unlike the real metal; the moments lower that metal by about 8 meV per Sr atom) and grey As."], "caution": "Some of these results are doubtful; see the notes after them.", "values": {"formation_energy_eV_per_atom": -1.292, "energy_above_hull_meV_per_atom": 62, "cohesive_energy_eV_per_atom": 3.8, "band_gap_eV": 0.61, "gap_is_direct": false, "least_direct_gap_eV": 0.9, "density_g_per_cm3": 4.73, "volume_Å3_per_atom": 35.95, "magnetic_order": "none", "dimensions_of_bonding": 3, "is_polar": false, "nearest_neighbours_Å": {"Ba–As": 3.22, "Sr–As": 3.46}, "neighbours": {"Ba": "5 As (3 at 3.22, 1 at 3.44 and 1 at 3.58 Å) [distorted BaAs₅ trigonal bipyramid]", "Sr": "6 As at 3.46 Å", "As": "5 Ba (3 at 3.22, 1 at 3.44 and 1 at 3.58 Å) and 3 Sr at 3.46 Å"}, "shortest_distances_of_other_pairs_Å": {"Ba–Sr": 3.8}, "lowest_mixture_of_other_formulas": [{"formula": "Ba3As2", "space_group": "I-42d", "share_of_atoms": 0.667, "formation_energy_eV_per_atom": -1.353, "structure_is_by_analogy": true}, {"formula": "Sr3As2", "space_group": "Pnma", "share_of_atoms": 0.333, "formation_energy_eV_per_atom": -1.357, "structure_is_by_analogy": true}], "energy_above_that_mixture_meV_per_atom": 62}, "structure": {"cell": {"a": 5.439, "c": 7.017}, "sites": [["Ba", "2d", "1/3", "2/3", 0.3041], ["Sr", "1a", 0, 0, 0], ["As", "2d", "1/3", "2/3", 0.7946]], "relaxed_in": "r²SCAN+rVV10", "before_relaxation": {"source": "a guess, made by putting other elements into another crystal's structure, and relaxing or resizing it with learned potentials", "space_group": "P-3m1", "cell": {"a": 5.449, "c": 7.117}, "sites": [["Ba", "2d", "1/3", "2/3", 0.3035], ["Sr", "1a", 0, 0, 0], ["As", "2d", "1/3", "2/3", 0.7934]]}}, "notes_on_the_results": {"notes": ["With a gap as narrow as this crystal's, r²SCAN+rVV10 can put the wrong valley lowest, as it does in Ge.", "Through its 5 As, Ba shares faces with 3 Sr, edges with 6 Ba, and corners with 8 Ba (Ba–As–Ba 115 to 180°) and 6 Sr. Through its 6 As, Sr shares faces with 6 Ba, edges with 6 Sr, and corners with 12 Ba.", "Another structure of this formula, one from Alexandria in space group P2_1/c, lies 3 meV per atom above the crystal, which counts as a tie, and its volume is about 13% larger.", "The relaxed crystal is itself among the listed phases, one built by analogy with a form of SrMg₂As₂.", "No moments survive from a start with parallel spins.", "The band gap is indirect, from Γ to K. The least direct gap lies at K.", "At its size, the gap in r²SCAN+rVV10 is typically 20 to 40% too narrow, by our tests, and can be under half the real one."], "on_the_method": {"known_error": "On compounds with a large volume per atom in our tests, it missed measured formation enthalpies by 0.06 eV per atom and volumes by 1.7% on average. Its competing phases and elements may have used any of our builds. Put on one zero, their energies agreed within 0.13 meV per atom in nine of ten, but about one magnetic run in fifty ended in another state."}}, "run_times": {"relaxation_and_ground_state": ["The learned potential PET-MAD, first guess at the structure, which DFT may not use (5 atoms): 15 s on 4 vCPUs (AMD EPYC).", "r²SCAN+rVV10 single point (5 atoms, 72 k-points, spin-polarised): 4 s on 4 vCPUs (AMD EPYC).", "r²SCAN+rVV10 relaxation (5 atoms, 108 k-points, 7 steps): 22 s on 4 vCPUs (Intel Xeon).", "r²SCAN+rVV10 relaxation (5 atoms, 288 k-points, 2 steps): 3 s on 16 vCPUs (AMD EPYC).", "r²SCAN+rVV10 single point with band energies, 3 runs (5 atoms, 144 k-points): from 4 s (bands at 17 k-points) to 7 s (bands at 105 k-points) on 4 vCPUs (AMD EPYC), summing to 15 s.", "Together these used 4.5 vCPU-minutes."]}}